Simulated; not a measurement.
{"formula": "Cr5Rh6Ir", "space_group": "Immm", "property": "electric field gradients and quadrupole couplings", "method": {"name": "r²SCAN", "program": "dft", "known_error": "These runs use the DFT code's usual PAW data, as the ground state did."}, "notes": ["The gradients are for atoms at rest. Vzz is the tensor's principal value of largest size. A coupling is the size of eQVzz/h, for the isotope's tabulated quadrupole moment Q (Stone, IAEA, INDC(NDS)-0833, 2021). A site's number counts its element's sites in the structure's order.", "Spin–orbit coupling is left out, which can move the gradients at and beside Ir. In our tests it moved some heavy elements' by next to nothing, and Bi's in Bi₂Se₃ by over half.", "The gradients are those of the magnetic state, whose order, uneven filling of the orbitals or slight distortion can give a site a gradient or an asymmetry that the structure's symmetry forbids. Where it makes a site's atoms differ, the largest is given. An NQR line leaves out the hyperfine field of that order, which would split it.", "The remaining notes are on the crystal's structure and ground state.", "r²SCAN can give a metal moments that are too large, or that the real one lacks, and can choose the wrong order.", "r²SCAN's large moments on Cr made several metals' volumes over 5% too large in our tests."], "caution": "Some of these results are doubtful; see the notes after them.", "values": {"sites": {"Cr1": {"Vzz_1e21_V_per_m2": 0.57, "asymmetry": 0.05, "isotope": "53Cr", "quadrupole_coupling_size_MHz": 2.07, "highest_NQR_line_MHz": 1.03}, "Cr2": {"Vzz_1e21_V_per_m2": -0.63, "asymmetry": 0.88, "isotope": "53Cr", "quadrupole_coupling_size_MHz": 2.29, "highest_NQR_line_MHz": 1.28}, "Cr3": {"Vzz_1e21_V_per_m2": 0.51, "asymmetry": 0.53, "isotope": "53Cr", "quadrupole_coupling_size_MHz": 1.85, "highest_NQR_line_MHz": 0.967}, "Rh1": {"Vzz_1e21_V_per_m2": -1.6, "asymmetry": 0.43}, "Rh2": {"Vzz_1e21_V_per_m2": 1.82, "asymmetry": 0.63}, "Ir": {"Vzz_1e21_V_per_m2": -5.47, "asymmetry": 0.86, "Vzz_axis": "along b", "isotope": "191Ir", "quadrupole_coupling_size_MHz": 108, "highest_NQR_line_MHz": 60.3}}}, "structure": {"cell": {"a": 3.817, "b": 7.471, "c": 11.447}, "sites": [["Cr", "2a", 0, 0, 0], ["Cr", "4i", 0, 0, 0.3386], ["Cr", "4j", 0.5, 0, 0.1657], ["Rh", "4h", 0, 0.2521, 0.5], ["Rh", "8l", 0, 0.2491, 0.1669], ["Ir", "2d", 0.5, 0, 0.5]], "relaxed_in": "r²SCAN", "starting_structure": "a calculated one from the Alexandria database"}, "ground_state": {"method": "r²SCAN", "program": "dft", "energy_above_hull_meV_per_atom": null, "magnetic_order": "antiferromagnetic"}, "notes_on_the_results": {"notes": ["By Löwdin's projections in the DFT code, Ir's d orbitals hold 7.86 electrons, and dxy + dx²−y² − (dxz + dyz)/2 − dz² is +0.05, with z along the axis of Vzz. These counts move charge from anions to cations, so they compare only between sites with like neighbours, and to about 0.03 electron. A positive imbalance makes Vzz more positive, but uneven p orbitals, which aren't counted, often outweigh it.", "The gradient at Ir is less sure than the known error says.", "At Cr1, Cr2, Cr3, Rh1 and Rh2, a coarser mesh of k-points may change the gradient by up to a quarter, or by 0.04 × 10²¹ V/m² where it is small.", "Where the asymmetry is near 1, Vzz's sign and axis say little.", "The remaining notes are on the crystal's structure and ground state.", "We don't give the energy above the hull, which is in doubt."]}, "run_times": {"this_property": ["r²SCAN single point with electric field gradients (24 atoms, 576 k-points, spin-polarised): 2.8 min on 16 vCPUs (Intel Xeon).", "r²SCAN single point with electric field gradients on a coarser k-mesh as a check (24 atoms, 270 k-points, spin-polarised): 1.7 min on 16 vCPUs (Intel Xeon).", "r²SCAN single point (24 atoms, 270 k-points, spin-polarised): 66 s on 16 vCPUs (Intel Xeon).", "Together these used 89 vCPU-minutes."]}}